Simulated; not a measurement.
{"formula": "Pr", "space_group": "P6_3/mmc", "property": "Bader charges", "method": {"name": "r²SCAN, with Bader's analysis of the density", "program": "our DFT code", "known_error": "In our tests on ten compounds of lanthanides with 4f in the core, our DFT code's charge on the lanthanide was 0.03 to 0.08 e higher than VASP's, and no other element's differed by more."}, "notes": ["Sites are numbered by element in the order of the structure's list, and are given only where an element's atoms differ by 0.05 e or more.", "A Bader charge is not an oxidation state: in a salt it's usually smaller, and in an alloy it also counts how the atoms share the space.", "Our own script averages the atoms' charges, and gives any maximum of the density on a bond between two like atoms of a non-metal or metalloid to those atoms.", "Electrons between the atoms, as in an electride, count as an atom's unless the density has a maximum there.", "The remaining notes are on the crystal's structure and ground state.", "Pr is calculated as trivalent, with its 4f electrons held in the core, so their moment and levels are left out. Its PAW file is pslibrary's, regenerated with an added f projector that was set by agreement with VASP."], "caution": "The crystal's structure or ground state is in some doubt; see the notes after the results.", "values": {"mean_charges_e": {"Pr": 0.0}, "charges_of_unlike_sites_e": {"Pr1": 0.08, "Pr2": -0.08}, "mean_basin_volumes_Å3": {"Pr": 36.7}}, "structure": {"cell": {"a": 3.753, "c": 12.031}, "sites": [["Pr", "2a", 0, 0, 0], ["Pr", "2c", "1/3", "2/3", 0.25]], "relaxed_in": "r²SCAN", "starting_structure": "a measured one from the Crystallography Open Database"}, "ground_state": {"method": "r²SCAN", "program": "our DFT code", "energy_above_hull_meV_per_atom": 0, "magnetic_order_without_4f_moments": "none"}, "notes_on_the_results": {"notes": ["The remaining notes are on the crystal's structure and ground state.", "Its volume ends 6% larger than in the measured structure from which it began, which is beyond the usual error."]}, "run_times": {"this_property": ["Our DFT code, r²SCAN single point with Bader charges (4 atoms, 1,800 k-points): 21 s on 4 vCPUs (AMD EPYC)."]}}